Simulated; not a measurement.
{"formula": "Si0.923Ti0.077C", "space_group": "F-43m", "property": "random alloy", "of": {"alloy": "Si1-xTixC", "x": 0.077}, "method": {"name": "r²SCAN on a special quasirandom cell of 130 atoms, at 0 K and without the entropy of mixing; the gap is HSE06's without spin–orbit coupling, self-consistent on one k-point, plus what a dense mesh adds in the end members, and with degenerate band edges averaged", "program": "The DFT code, and icet 4.0 for the arrangement", "known_error": "In our tests on 14 alloys of tetrahedral semiconductors, the gap (with spin–orbit coupling, where that was calculated) was on average 0.2 eV narrower than the measured one (mostly at low temperature); and outside the nitrides the bowing was on average 0.1 eV off, and usually too small."}, "notes": ["Among measured and predicted phases the hull is of SiC (P6_3mc) and TiC (Fm-3m), and lies 51 meV per atom below the end members in this structure, from which the mixing energy is taken.", "In our tests two codes' mixing energies differed by up to 1.3 meV per atom, which here would be 0.04 eV in the interaction parameter.", "The distances are means over each shared site's 4 nearest atoms.", "Our list of phases has no other structure of this formula, so none was compared."], "structure": {"cell": {"a": 4.385}, "sites": [[{"Si": 0.923, "Ti": 0.077}, "4a", 0, 0, 0], ["C", "4c", 0.25, 0.25, 0.25]], "relaxed_in": "r²SCAN", "starting_structure": "one between the relaxed SiC and TiC, both begun in the structure of SiC, which is a measured one from the Crystallography Open Database"}, "values": {"band_gap_eV": 2.38, "band_gap_with_spin_orbit_eV": 2.38, "gap_type": "indirect", "valence_top_at": "Γ", "conduction_bottom_at": "X", "bowing_at_this_x_eV": -0.72, "end_members_gaps_in_this_structure_eV": {"SiC": 2.23, "TiC": 1.13}, "mixing_energy_meV_per_atom": 36.7, "interaction_parameter_eV_per_shared_site": 1.033, "formation_energy_eV_per_atom": -0.264, "density_g_per_cm3": 3.28, "volume_Å3_per_atom": 10.54, "volume_above_vegards_law_percent": 0.1, "mean_nearest_neighbour_distances_Å": {"Si–C": 1.89, "Ti–C": 2.01}}, "ground_state": {"method": "r²SCAN", "program": "dft", "energy_above_hull_meV_per_atom": 88}, "notes_on_the_results": {"notes": ["The bowing is of the gap from Γ to X, which is 2.23 eV in SiC and 3.54 in TiC.", "The structure is the supercell's average, in SiC's symmetry, and the atoms lie up to 0.15 Å from its sites. A learned potential took the relaxation's first steps, and DFT finished it.", "The formation energy is relative to diamond Si, ω-Ti (lower in r²SCAN than its usual form) and graphite."]}, "run_times": {"this_property": ["r²SCAN single point, 7 runs (2 atoms): from 5 s (7×7×7 k-mesh, spin-polarised) to 9 s (432 k-points, spin-polarised) on 4 vCPUs, summing to 43 s.", "r²SCAN relaxation, 4 runs (2 atoms): from 4 s (7×7×7 k-mesh, 4 steps) to 6 s (7×7×7 k-mesh, 2 steps) on 4 vCPUs, summing to 19 s.", "r²SCAN relaxation (130 atoms, 2×2×2 k-mesh, 4 steps): 44 s on 16 vCPUs (AMD EPYC).", "r²SCAN single point with band energies, 8 runs (2 atoms): from 3 s (432 k-points, bands at 4 k-points) to 6 s (432 k-points, bands at 23 k-points) on 4 vCPUs, summing to 35 s.", "r²SCAN single point with band energies (130 atoms, 1 k-point, bands at 16 k-points): 65 s on 16 vCPUs (AMD EPYC).", "The learned potential PET-MAD, first guess at the structure, which DFT may not use (2 atoms): 12 s on 4 vCPUs (Intel Xeon).", "The learned potential PET-MAD, relaxations of the shaken end members, with the choice of their supercell (130 atoms): 83 s on 4 vCPUs (AMD EPYC).", "HSE06 single point with band energies, 4 runs (2 atoms, bands at 4 k-points): from 7 s (432 k-points) to 10 s (8×8×8 k-mesh) on 16 vCPUs (AMD EPYC), summing to 33 s.", "icet and the learned potential PET-MAD, search for a special quasirandom structure, and its relaxation to start DFT from (130 atoms): 50 s on 4 vCPUs (AMD EPYC).", "r²SCAN+SOC single point with band energies, 2 runs (2 atoms, 65 k-points, bands at 4 k-points): 5 s each on 4 vCPUs (AMD EPYC).", "HSE06 single point with unfolded bands (130 atoms, 1 k-point, bands at 3 k-points): 11 min on 16 vCPUs (AMD EPYC).", "Together these used 3.8 vCPU-hours.", "Its runs, timed or not, include those on its pure end members."]}}